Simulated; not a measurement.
{"formula": "Ti8Ta", "space_group": "I4/mmm", "property": "plasma frequency and Fermi velocity", "method": {"name": "r²SCAN", "program": "The DFT code and BoltzTraP2 26.3.1", "known_error": "In our tests on 28 metals, its plasma frequencies missed the measured ones by 13% in the median and were mostly too high, most of all in the magnets Fe and FeSn, at 1.7 and 2.6 times the measured."}, "notes": ["BoltzTraP2 interpolated the bands from 16445 irreducible k-points. The sums over the Fermi surface are at 300 K, without spin–orbit coupling. The plasma frequency is Drude's, unscreened. All electrons are taken to have one mean free path λ, which isn't calculated. Correlations that make electrons heavier are left out."], "structure": {"cell": {"a": 8.748, "c": 4.103}, "sites": [["Ti", "8h", 0.3327, 0.3327, 0], ["Ti", "8i", 0.3343, 0, 0], ["Ta", "2a", 0, 0, 0]], "relaxed_in": "r²SCAN", "starting_structure": "a calculated one from the Alexandria database"}, "values": {"plasma_frequency_eV": 4.94, "rms_fermi_velocity_1e5_m_per_s": 3.34, "resistivity_times_mean_free_path_1e-16_ohm_m2": 7.13, "lowest_plasma_frequency_eV": 4.85, "highest_plasma_frequency_eV": 5.1, "resistivity_times_mean_free_path_along_best_axis_1e-16_ohm_m2": 6.67, "resistivity_times_mean_free_path_along_worst_axis_1e-16_ohm_m2": 7.38}, "ground_state": {"method": "r²SCAN", "program": "dft", "energy_above_hull_meV_per_atom": 101, "magnetic_order": "none"}, "notes_on_the_results": {"notes": ["The plasma frequency is 4.85 eV in the ab plane and 5.10 along c, with a root mean square of 4.94. On their own k-mesh, these sums have 1.46 states per eV and atom at the Fermi level.", "The resistivity times λ is 7.38 × 10⁻¹⁶ Ω m² in the ab plane and 6.67 along c, with a harmonic mean of 7.13."]}, "run_times": {"this_property": ["r²SCAN single point with band energies (9 atoms, 320 k-points, bands at 78 k-points): 15 s on 4 vCPUs (Intel Xeon).", "r²SCAN single point with band energies, 26 runs (9 atoms, 320 k-points): from 7 s (bands at 134 k-points) to 27 s (bands at 1,495 k-points) on 16 vCPUs (AMD EPYC), summing to 8.5 min.", "BoltzTraP2, band interpolation and Boltzmann transport, 5 runs (9 atoms): from 4 s (12 bands, 78 irreducible k-points) to 41 s (13 bands, 2,112 irreducible k-points) on 4 vCPUs (AMD EPYC), summing to 67 s.", "BoltzTraP2, band interpolation and Boltzmann transport, 2 runs (9 atoms, 13 bands): 2.7 min (5,832 irreducible k-points) and 24 min (16,445 irreducible k-points) on 32 vCPUs.", "Together these used 17 vCPU-hours."]}}